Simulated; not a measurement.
{"formula": "Rh2ZrIn", "space_group": "I4/mmm", "property": "electric field gradients and quadrupole couplings", "method": {"name": "r²SCAN", "program": "dft", "known_error": "In our tests on 74 crystals, 83 quadrupole couplings of various elements lay typically 10% from the measured ones, and within 25% four times in five, though small ones can be far off."}, "notes": ["The gradients are for atoms at rest. Vzz is the tensor's principal value of largest size. A coupling is the size of eQVzz/h, for the isotope's tabulated quadrupole moment Q (Stone, IAEA, INDC(NDS)-0833, 2021).", "Spin–orbit coupling is left out, which can move the gradients at and beside In. In our tests it moved some heavy elements' by next to nothing, and Bi's in Bi₂Se₃ by over half."], "caution": "Some of these results are doubtful; see the notes after them.", "values": {"sites": {"Rh": {"Vzz_1e21_V_per_m2": 0.16, "asymmetry": 0.0}, "Zr": {"Vzz_1e21_V_per_m2": -0.7, "asymmetry": 0.0, "isotope": "91Zr", "quadrupole_coupling_size_MHz": 2.98, "highest_NQR_line_MHz": 0.895}, "In": {"Vzz_1e21_V_per_m2": -0.71, "asymmetry": 0.0, "Vzz_axis": "along c", "isotope": "115In", "quadrupole_coupling_size_MHz": 13.2, "highest_NQR_line_MHz": 2.19}}}, "structure": {"cell": {"a": 4.37, "c": 7.066}, "sites": [["Rh", "4d", 0, 0.5, 0.25], ["Zr", "2a", 0, 0, 0], ["In", "2b", 0, 0, 0.5]], "relaxed_in": "r²SCAN", "starting_structure": "a calculated one from the Open Quantum Materials Database"}, "ground_state": {"method": "r²SCAN", "program": "dft", "energy_above_hull_meV_per_atom": 0, "magnetic_order": "none"}, "notes_on_the_results": {"notes": ["By Löwdin's projections, In's p orbital along the axis of Vzz holds 0.84 electrons, and the two across it 0.80 each on average. These counts move charge from anions to cations, so they compare only between sites with like neighbours, and to about 0.03 electron. In our tests an imbalance of under 0.2 electron followed the gradient poorly.", "At Rh and Zr, a coarser mesh of k-points may change the gradient by up to a quarter, or by 0.04 × 10²¹ V/m² where it is small."]}, "run_times": {"this_property": ["r²SCAN single point with electric field gradients (4 atoms, 15,552 k-points): 20 s on 16 vCPUs (AMD EPYC).", "r²SCAN single point with electric field gradients (4 atoms, 19×19×19 k-mesh): 28 s on 4 vCPUs (AMD EPYC).", "r²SCAN single point (4 atoms, 15×15×15 k-mesh): 21 s on 4 vCPUs (AMD EPYC).", "Together these used 8.6 vCPU-minutes."]}}